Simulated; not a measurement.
{"formula": "Ba4SrPd2", "space_group": "Ima2", "property": "plasma frequency and Fermi velocity", "method": {"name": "r²SCAN", "program": "The DFT code and BoltzTraP2 26.3.1", "known_error": "In our tests on 28 metals, its plasma frequencies missed the measured ones by 13% in the median and were mostly too high, most of all in the magnets Fe and FeSn, at 1.7 and 2.6 times the measured."}, "notes": ["BoltzTraP2 interpolated the bands from 1024 irreducible k-points. The sums over the Fermi surface are at 300 K, without spin–orbit coupling. The plasma frequency is Drude's, unscreened. All electrons are taken to have one mean free path λ, which isn't calculated. Correlations that make electrons heavier are left out."], "values": {"plasma_frequency_eV": 1.44, "rms_fermi_velocity_1e5_m_per_s": 2.34, "resistivity_times_mean_free_path_1e-16_ohm_m2": 60.3, "lowest_plasma_frequency_eV": 0.97, "highest_plasma_frequency_eV": 1.88, "resistivity_times_mean_free_path_along_best_axis_1e-16_ohm_m2": 35.6, "resistivity_times_mean_free_path_along_worst_axis_1e-16_ohm_m2": 129}, "structure": {"cell": {"a": 8.728, "b": 19.23, "c": 7.578}, "sites": [["Ba", "4b", 0.25, 0.0069, 0], ["Ba", "4b", 0.25, 0.1145, 0.4866], ["Ba", "8c", 0.0033, 0.692, 0.5241], ["Sr", "4b", 0.25, 0.5937, 0.9833], ["Pd", "4a", 0, 0, 0.2853], ["Pd", "4b", 0.25, 0.2426, 0.7647]], "relaxed_in": "r²SCAN", "starting_structure": "a calculated one from the Alexandria database"}, "ground_state": {"method": "r²SCAN", "program": "dft", "energy_above_hull_meV_per_atom": 74, "magnetic_order": "none"}, "notes_on_the_results": {"notes": ["The plasma frequency is 1.88 eV along a, 1.31 along c and 0.97 along b, with a root mean square of 1.44. On their own k-mesh, these sums have 0.65 states per eV and atom at the Fermi level.", "The resistivity times λ is 35.6 × 10⁻¹⁶ Ω m² along a, 71.8 along c and 129 along b, with a harmonic mean of 60.3."]}, "run_times": {"this_property": ["r²SCAN single point with band energies, 9 runs (14 atoms, 72 k-points): from 48 s (bands at 26 k-points) to 2.8 min (bands at 1,024 k-points) on 16 vCPUs (Intel Xeon), summing to 15 min.", "BoltzTraP2, band interpolation and Boltzmann transport, 5 runs (14 atoms, 10 bands): from 2 s (26 irreducible k-points) to 8 s (1,024 irreducible k-points) on 4 vCPUs (AMD EPYC), summing to 21 s.", "Together these used 4.0 vCPU-hours."]}}